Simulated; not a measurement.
{"formula": "Cs3PtH5", "space_group": "P4/mbm", "property": "infrared spectrum", "method": {"name": "r²SCAN, from the harmonic vibrations at Γ and the Born charges", "program": "dft", "known_error": "In our tests of r²SCAN on 200 measured infrared and Raman lines of 41 crystals, half of the frequencies were within 1.6% and nine in ten within 7%, soft ones worst, but no intensity was compared with a measurement."}, "notes": ["By symmetry, the optical modes are 3A1g + 2B1g + 3B2g + 4Eg, seen in Raman spectra alone; 5A2u + 10Eu, seen in infrared spectra alone; and 3A1u + 2A2g + 4B1u + B2u, seen in neither.", "Only a few kinds of bond are examined in naming a mode's motion, so it may also stretch others.", "The lines are at their harmonic, transverse frequencies. Stability away from Γ wasn't calculated. Intensities are areas, averaged over directions and for a mole of the formula as it's written. A relative one has the largest as 100, and is null where symmetry forbids the line. Brackets give the direction of the field that is absorbed. Only the main shares of the kinetic energy are given.", "The values leave out spin–orbit coupling.", "The remaining notes are on the crystal's structure and ground state.", "The gap in r²SCAN is typically 20 to 30% too narrow, by our tests."], "caution": "Some of these results are doubtful; see the notes after them.", "structure": {"cell": {"a": 8.142, "c": 6.247}, "sites": [["Cs", "2a", 0, 0, 0], ["Cs", "4h", 0.1839, 0.6839, 0.5], ["Pt", "2d", 0, 0.5, 0], ["H", "2b", 0, 0, 0.5], ["H", "8k", 0.3975, 0.8975, 0.1844]], "relaxed_in": "r²SCAN", "starting_structure": "a calculated one from the Materials Project"}, "values": {"infrared_active_lines": 15, "strongest_line_cm-1": 1647, "its_intensity_km_per_mol": 2899, "total_intensity_km_per_mol": 9193, "highest_polar_longitudinal_frequency_cm-1": 1712, "lines": [{"frequency_cm-1": 25, "symmetry": "Eg", "relative_intensity": null, "raman_active": true, "kinetic_energy": "Cs 98%"}, {"frequency_cm-1": 26, "symmetry": "Eu (⊥ c)", "relative_intensity": 0, "raman_active": false, "kinetic_energy": "Cs 87%"}, {"frequency_cm-1": 30, "symmetry": "Eu (⊥ c)", "relative_intensity": 0, "raman_active": false, "kinetic_energy": "Cs 90%"}, {"frequency_cm-1": 32, "symmetry": "B1u", "relative_intensity": null, "raman_active": false, "kinetic_energy": "Cs 65%, Pt 34%"}, {"frequency_cm-1": 46, "symmetry": "Eu (⊥ c)", "relative_intensity": 0, "raman_active": false, "kinetic_energy": "Pt 71%, Cs 28%", "motion": "shifts PtH₄ groups"}, {"frequency_cm-1": 52, "symmetry": "A1u", "relative_intensity": null, "raman_active": false, "kinetic_energy": "Cs 100%"}, {"frequency_cm-1": 55, "symmetry": "A2u (∥ c)", "relative_intensity": 0, "raman_active": false, "kinetic_energy": "Cs 69%, Pt 30%"}, {"frequency_cm-1": 57, "symmetry": "Eu (⊥ c)", "relative_intensity": 0, "raman_active": false, "kinetic_energy": "Cs 72%, Pt 27%"}, {"frequency_cm-1": 57, "symmetry": "A1g", "relative_intensity": null, "raman_active": true, "kinetic_energy": "Cs 100%"}, {"frequency_cm-1": 57, "symmetry": "B1g", "relative_intensity": null, "raman_active": true, "kinetic_energy": "Cs 100%"}, {"frequency_cm-1": 65, "symmetry": "B1u", "relative_intensity": null, "raman_active": false, "kinetic_energy": "Pt 64%, Cs 35%", "motion": "shifts PtH₄ groups"}, {"frequency_cm-1": 70, "symmetry": "A2u (∥ c)", "relative_intensity": 2, "raman_active": false, "kinetic_energy": "Cs 64%, Pt 36%"}, {"frequency_cm-1": 75, "symmetry": "B2g", "relative_intensity": null, "raman_active": true, "kinetic_energy": "Cs 100%"}, {"frequency_cm-1": 76, "symmetry": "Eu (⊥ c)", "relative_intensity": 1, "raman_active": false, "kinetic_energy": "Cs 56%, Pt 44%"}, {"frequency_cm-1": 77, "symmetry": "A2g", "relative_intensity": null, "raman_active": false, "kinetic_energy": "Cs 100%"}, {"frequency_cm-1": 294, "symmetry": "Eg", "relative_intensity": null, "raman_active": true, "kinetic_energy": "H 98%", "motion": "turns PtH₄ groups"}, {"frequency_cm-1": 302, "symmetry": "Eg", "relative_intensity": null, "raman_active": true, "kinetic_energy": "H 100%", "motion": "turns PtH₄ groups"}, {"frequency_cm-1": 335, "symmetry": "B1g", "relative_intensity": null, "raman_active": true, "kinetic_energy": "H 100%", "motion": "turns PtH₄ groups"}, {"frequency_cm-1": 350, "symmetry": "A2g", "relative_intensity": null, "raman_active": false, "kinetic_energy": "H 100%", "motion": "turns PtH₄ groups"}, {"frequency_cm-1": 442, "symmetry": "A2u (∥ c)", "relative_intensity": 44, "raman_active": false, "kinetic_energy": "H 100%"}, {"frequency_cm-1": 462, "symmetry": "A1u", "relative_intensity": null, "raman_active": false, "kinetic_energy": "H 100%"}, {"frequency_cm-1": 609, "symmetry": "Eu (⊥ c)", "relative_intensity": 74, "raman_active": false, "kinetic_energy": "H 99%"}, {"frequency_cm-1": 720, "symmetry": "Eu (⊥ c)", "relative_intensity": 8, "raman_active": false, "kinetic_energy": "H 100%"}, {"frequency_cm-1": 774, "symmetry": "A1g", "relative_intensity": null, "raman_active": true, "kinetic_energy": "H 100%", "motion": "bends PtH₄ groups"}, {"frequency_cm-1": 774, "symmetry": "B2u", "relative_intensity": null, "raman_active": false, "kinetic_energy": "H 100%", "motion": "bends PtH₄ groups"}, {"frequency_cm-1": 774, "symmetry": "B2g", "relative_intensity": null, "raman_active": true, "kinetic_energy": "H 100%", "motion": "bends PtH₄ groups"}, {"frequency_cm-1": 775, "symmetry": "A1u", "relative_intensity": null, "raman_active": false, "kinetic_energy": "H 100%", "motion": "bends PtH₄ groups"}, {"frequency_cm-1": 798, "symmetry": "Eu (⊥ c)", "relative_intensity": 2, "raman_active": false, "kinetic_energy": "H 99%", "motion": "bends PtH₄ groups"}, {"frequency_cm-1": 803, "symmetry": "B1u", "relative_intensity": null, "raman_active": false, "kinetic_energy": "H 99%", "motion": "bends PtH₄ groups"}, {"frequency_cm-1": 803, "symmetry": "A2u (∥ c)", "relative_intensity": 0, "raman_active": false, "kinetic_energy": "H 99%", "motion": "bends PtH₄ groups"}, {"frequency_cm-1": 805, "symmetry": "Eu (⊥ c)", "relative_intensity": 0, "raman_active": false, "kinetic_energy": "H 99%", "motion": "bends PtH₄ groups"}, {"frequency_cm-1": 1647, "symmetry": "A2u (∥ c)", "relative_intensity": 100, "raman_active": false, "kinetic_energy": "H 99%", "motion": "stretches Pt–H antisymmetrically"}, {"frequency_cm-1": 1654, "symmetry": "B1u", "relative_intensity": null, "raman_active": false, "kinetic_energy": "H 99%", "motion": "stretches Pt–H antisymmetrically"}, {"frequency_cm-1": 1664, "symmetry": "Eu (⊥ c)", "relative_intensity": 82, "raman_active": false, "kinetic_energy": "H 99%", "motion": "stretches Pt–H antisymmetrically"}, {"frequency_cm-1": 2072, "symmetry": "Eg", "relative_intensity": null, "raman_active": true, "kinetic_energy": "H 100%", "motion": "stretches Pt–H antisymmetrically"}, {"frequency_cm-1": 2078, "symmetry": "A1g", "relative_intensity": null, "raman_active": true, "kinetic_energy": "H 100%", "motion": "stretches Pt–H symmetrically"}, {"frequency_cm-1": 2079, "symmetry": "B2g", "relative_intensity": null, "raman_active": true, "kinetic_energy": "H 100%", "motion": "stretches Pt–H symmetrically"}]}, "ground_state": {"method": "r²SCAN", "program": "dft", "energy_above_hull_meV_per_atom": 3, "magnetic_order": "none"}, "notes_on_the_results": {"notes": ["The second strongest line, at 1664 cm⁻¹, is 82% as strong as the strongest, so a small error could make them change places.", "The Born charges, as means over directions and each element's atoms, are 1.21 for Cs, −0.85 for Pt and −0.55 for H. A line's dipole needn't follow from the mean Born charges, since their principal values run from −2.12 to −0.20 for Pt and from −1.18 to 0.06 for H."]}, "run_times": {"this_property": ["r²SCAN DFPT Γ-point phonons, permittivity and Born charges with their ground state (18 atoms, 24 k-points, further k-points of its own for the field's response): 28 s on 16 vCPUs (AMD EPYC)."]}}